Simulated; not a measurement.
{"formula": "ThNI", "space_group": "P4/nmm", "property": "band gap under pressure", "method": {"name": "r²SCAN+rVV10, from cells of slightly less and more volume with the shape and atoms relaxed, at 0 K", "program": "dft", "known_error": "In our tests of r²SCAN on nine mostly stiff crystals without moments, the gap's dE/d ln V was on average 1.0 eV from the measured one and its dE/dP 7 meV per GPa, though a soft crystal's error per GPa can be many times that."}, "notes": ["Its molecules, chains or layers are only weakly bound to one another, so the modulus, and any slope per GPa, is rough.", "The slopes leave out spin–orbit coupling, which can change them.", "The remaining notes are on the crystal's structure and ground state.", "The gap in r²SCAN+rVV10 is typically 20 to 30% too narrow, by our tests.", "With spin–orbit coupling a gap in r²SCAN+rVV10 is usually too narrow, so it needn't be nearer the real one than the gap without."], "caution": "Some of these results are doubtful; see the notes after them.", "structure": {"origin_choice": 2, "cell": {"a": 4.108, "c": 9.268}, "sites": [["Th", "2c", 0.25, 0.25, 0.1227], ["N", "2a", 0.75, 0.25, 0], ["I", "2c", 0.25, 0.25, 0.6643]], "relaxed_in": "r²SCAN+rVV10", "starting_structure": "a calculated one from the Materials Project"}, "values": {"gap_slope_with_pressure_meV_per_GPa": null, "gap_slope_with_log_volume_eV": null, "least_direct_gap_slope_with_log_volume_eV": null, "hydrostatic_bulk_modulus_GPa": 26.2}, "ground_state": {"method": "r²SCAN+rVV10", "program": "dft", "energy_above_hull_meV_per_atom": 0, "band_gap_eV": 3.04, "band_gap_with_spin_orbit_eV": 2.8, "magnetic_order": "none"}, "notes_on_the_results": {"notes": ["With 2% less and more volume (steps of 0.02 in ln V), and the shape and atoms relaxed, the pressure changes by +0.58 and −0.47 GPa, which is a bulk modulus of 26.2 GPa. Each 1% of volume changes a by 0.06% and c by 0.87%.", "The r²SCAN+rVV10 gap changes by −54 meV when squeezed and by +44 meV when stretched. Those make no single slope. The squeezed side alone gives a dE/d ln V of 2.72 eV and the stretched side 2.20, and neither counts as a result.", "The least direct gap changes by −54 meV when squeezed and by +46 meV when stretched. Those make no single slope. The squeezed side alone gives a dE/d ln V of 2.72 eV and the stretched side 2.32, and neither counts as a result."]}, "run_times": {"this_property": ["r²SCAN+rVV10 relaxation in a fixed cell, 5 runs (6 atoms, 256 k-points): from 13 s (1 step) to 26 s (4 steps) on 4 vCPUs (AMD EPYC), summing to 1.7 min.", "r²SCAN+rVV10 single point with band energies, 3 runs (6 atoms, 64 k-points): from 9 s (bands at 24 k-points) to 11 s (bands at 54 k-points) on 4 vCPUs (AMD EPYC), summing to 30 s.", "Together these used 8.7 vCPU-minutes."]}}